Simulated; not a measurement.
{"formula": "PbBrF", "space_group": "P4/nmm", "property": "the elastic constants, and the bulk, shear and Young's moduli", "method": {"name": "small strains, starting from the crystal as relaxed in r²SCAN", "program": "VASP 6.6.1", "run_in": "r²SCAN", "as_run": ["VASP strained the relaxed crystal, in r²SCAN."], "by_quantity": ["bulk modulus: r²SCAN, Hill's mean"], "in_general": "The cell is strained slightly along each independent direction, its atoms are relaxed, and the elastic constants are read from the stresses, in the ground state's own method and magnetic order. The moduli are Hill's means for a dense polycrystal at 0 K. They say how a perfect crystal gives at first, and nothing of when it yields or breaks. Our DFT code, VASP or ABINIT gives the forces and stresses, and our own scripts fit the constants to them. Outside our DFT code they also relax the atoms, and they correct VASP's stress for its cutoff."}, "notes": ["VASP strained the relaxed crystal, in r²SCAN."], "values": {"bulk_modulus_in_GPa": 39, "shear_modulus_in_GPa": 17, "Young's_modulus_in_GPa": 45}, "structure": {"origin_choice": 2, "cell": {"a": 4.179, "c": 7.733}, "sites": [["Pb", "2c", 0.25, 0.25, 0.189], ["Br", "2c", 0.25, 0.25, 0.6532], ["F", "2a", 0.75, 0.25, 0]], "relaxed_in": "r²SCAN", "starting_structure": "a measured one from the Crystallography Open Database"}, "notes_on_the_results": {"notes": ["Elastic constants in GPa (atoms relaxed under strains of about 1%, x along a and y in the plane of a and b): C₁₁ = 77.8, C₁₂ = 39.0, C₁₃ = 32.6, C₃₃ = 33.7, C₄₄ = 20.2, C₆₆ = 29.3.", "A polycrystal, by Hill's mean: bulk modulus 38.9 GPa, shear modulus 17.4 GPa, Young's modulus 45.3 GPa, Poisson's ratio 0.31."]}, "run_times": {"this_calculation": ["The learned potential PET-OMat, finite-difference Hessian to precondition DFT's relaxation, 5 runs (6 atoms): 12 to 14 s each on 4 vCPUs (AMD EPYC), summing to 65 s.", "VASP, r²SCAN relaxation in a fixed cell for the elastic constants, 2 runs (6 atoms, 128 k-points, 3 steps): 2.1 to 2.5 min each on 16 vCPUs (AMD EPYC).", "VASP, r²SCAN relaxation in a fixed cell for the elastic constants, 3 runs (6 atoms, 128 k-points): from 3.8 min (2 steps) to 4.3 min (3 steps) on 4 vCPUs (AMD EPYC), summing to 12 min.", "Together these used 2.1 vCPU-hours."]}}